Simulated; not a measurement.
{"formula": "PtAs2", "space_group": "Pa-3", "property": "sound speeds, the Debye temperature, and rough estimates of the thermal conductivity", "method": {"name": "Christoffel's equation for sound, starting from the crystal as relaxed in rVV10", "program": "VASP 6.6.1", "run_in": "rVV10", "by_quantity": ["Debye temperature, longitudinal speed of sound, transverse speed of sound: rVV10, from the elastic constants"], "in_general": "The elastic constants, from strained cells in the ground state's own method, give the speeds and the Debye temperature. Cahill's model gives the conductivity of a glass, and Slack's formula a rough one for the crystal, with no scattering calculated and the anharmonicity guessed from Poisson's ratio. In our test on 51 measured crystals, with r²SCAN's elastic constants, Slack's was typically off by a factor of 2.6, either way. The ground state's own program gives the stresses. Our own scripts fit the elastic constants to them, and apply the published formulas."}, "structure": {"cell": {"a": 6.139}, "sites": [["Pt", "4a", 0, 0, 0], ["As", "8c", 0.3838, 0.3838, 0.3838]], "relaxed_in": "rVV10", "starting_structure": "a measured one from the Crystallography Open Database"}, "values": {"longitudinal_sound_speed_of_a_polycrystal_in_km/s": 4.75, "shear_sound_speed_of_a_polycrystal_in_km/s": 2.77, "Debye_mean_of_the_sound_speeds_in_km/s": 3.05, "highest_sound_speed_in_any_direction_in_km/s": 5.15, "lowest_sound_speed_in_any_direction_in_km/s": 2.48, "acoustic_impedance_of_a_polycrystal_in_MRayl": 47.1, "Debye_temperature_from_the_elastic_constants_in_K": 338, "least_lattice_thermal_conductivity_at_300_K_by_Cahill's_model_in_W/(m_K)": 0.74, "lattice_thermal_conductivity_at_300_K_by_Slack's_formula_in_W/(m_K)": null}, "notes_on_the_results": {"notes": ["Sound, from the elastic constants by VASP's rVV10: in a polycrystal 4.75 km/s lengthwise and 2.77 in shear, from a bulk modulus of 123 GPa, a shear modulus of 75.8 GPa and a density of 9.90 g/cm³. Its acoustic impedance is 47.1 MRayl.", "The three waves' speeds in km/s are 5.15, 2.48 and 2.48 along a. Over all directions they range from 2.48 to 5.15.", "Debye temperature: 338 K, from a mean speed of 3.05 km/s, which is over the single crystal's directions and weights the slowest waves most.", "Cahill's model gives 0.74 W/(m K) at 300 K for the conductivity that its lattice would have as a glass, which is roughly the least that it could have.", "In rVV10 it is a metal, whose electrons carry and scatter heat, so Slack's estimate is left out."]}, "run_times": {"this_calculation": ["The learned potential PET-OMat, finite-difference Hessian to precondition DFT's relaxation, 2 runs (12 atoms): 12 to 13 s each on 4 vCPUs (AMD EPYC).", "VASP, rVV10 relaxation in a fixed cell for the elastic constants, 2 runs (12 atoms, 10×10×10 k-mesh, 3 steps): 37 to 40 min each on 16 vCPUs (AMD EPYC).", "Together these used 21 vCPU-hours."]}}